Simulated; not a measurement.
{"material": "amorphous SiO₂/largely crystalline HfO₂ with an oxide layer of 75% Nb and 25% Mg", "family": "dipole layers between amorphous silica and largely crystalline hafnia", "design": {"dopant": "Mg", "codopant": "Nb", "share": 75}, "added_cations_1e14_per_cm2": {"Mg": 1.81, "Nb": 5.44}, "method": "Learned potentials made this structure. NEP89 quenched the two films, and PET-MAD relaxed them, and then, with every mass set to 25 u, melted the middle of the stack at 5000 K, held it at 3200 K for 4.5 ps, cooled it to 1400 K in 9 ps and then to 100 K, and relaxed it. r²SCAN at 500 eV (PAW, Γ point, dipole correction) then relaxed it for up to 12 steps, towards 0.12 eV/Å. Atoms tagged 0 stayed where the potentials put them, and those tagged 2 moved as one body. The undoped stacks' and crystalline oxides' values were calculated beforehand in the DFT code, with the same PAW files. A threshold shift is the vacuum step of a blank, which is the same stack with a layer of HfO₂, less this stack's.", "check_against_measurements": "This method missed its check: for six elements, differences between mean shifts were 0.32 V off, where 0.25 was allowed and predicting no change gives 0.44. That supports a large change's direction, and not its size. The other quantities are unchecked. No measured shift was compared for Nb.", "limits": "There is no silicon channel, gate metal or fixed charge, and the layer was put at the interface by hand. The potentials have no explicit long-range electrostatics. PET-MAD's energies favour large dipoles more than r²SCAN's do, so it probably exaggerates differences between layers. The slab's free faces can set its gap. The melt's height is fixed by an assumed volume for each oxide, which the added thickness mostly repeats.", "note": "This is one small glass. Its step scatters from glass to glass by 0.6 to 1.2 V, depending on the layer, so only the mean of many is a prediction. A state's shares are as the DFT code divides it among the atoms, and another division would give other shares.", "zero_of_the_shifts": "The blank only adds HfO₂ to HfO₂, which should shift nothing, yet its vacuum step lies 0.26 ± 0.05 V from that of the stack with no layer, for an unknown cause. So the zero of these shifts is unsure by about that much, and those from the blank were mostly more negative than the measured ones. This layer's mean shift is negative from the blank and positive from the stack with no layer, so the calculation doesn't show which way it moves a threshold.", "threshold_shift_of_all_cells_V": {"mean": -0.23, "standard_error": 0.07, "cells": 128, "mean_from_the_stack_with_no_layer": 0.035}, "r2SCAN": {"vacuum_step_hafnia_less_silica_eV": -0.61, "slab_gap_eV": 2.587, "highest_filled_state_shares": {"Si": 0.0, "O": 0.96, "Hf": 0.04, "Mg": 0.0, "Nb": 0.0}, "lowest_empty_state_shares": {"Si": 0.01, "O": 0.32, "Hf": 0.05, "Mg": 0.0, "Nb": 0.63}, "threshold_shift_V": -0.87, "largest_force_left_eV_per_angstrom": 0.095, "dopants": {"Mg": {"effective_coordination_number": 4.87, "oxygen_bond_angstrom": 2.052, "share_of_its_oxygens_on_Si": 0.2, "share_of_its_oxygens_on_Hf": 0.7}, "Nb": {"effective_coordination_number": 4.61, "oxygen_bond_angstrom": 1.922, "share_of_its_oxygens_on_Si": 0.28, "share_of_its_oxygens_on_Hf": 0.56}}, "Si_O_Si_bridges": 42, "oxygens_on_one_Si": 11, "O_O_bonds": 0}, "structure_from_the_learned_potentials": {"cell_angstrom": [10.5, 10.5, 29.0], "elements": "Si O Si O O O O O O Si O O Si O O O Si O O O Si O O O Si O O O O O Si O Si Si Si Si Si Si O O O O O Si Si O O O Si O O Si O Si Si O O Si O Si O O O O Si O O O O O Si O O Hf O O O O O O O O Hf Hf O Hf O O Hf O O O O O O O O O Hf Hf Hf Hf Hf Hf Hf O Hf O O O O O Hf Hf Hf Hf O O O Hf O O O Hf O O O Hf O O O O O Hf Hf O O O O Hf O Hf O O O Mg Nb O O Nb O O Nb O Nb O O Nb O O O O O Nb O Mg O O O", "tags": "0010100110000100011111110000010100001110001101101101011001100100011011102112212211121121212121122212121112211112112122112222112222121221121212211111111111111111111111111", "positions_angstrom": [[4.132, 8.754, 5.73], [2.688, 8.373, 5.028], [9.051, 9.859, 13.002], [7.721, 10.191, 6.091], [7.944, 9.053, 12.134], [3.812, 10.216, 6.338], [1.936, 1.716, 5.848], [3.96, 1.936, 10.692], [4.037, 10.099, 9.772], [5.612, 3.394, 6.442], [0.353, 2.418, 7.938], [10.269, 0.332, 6.444], [8.254, 7.881, 8.265], [9.322, 2.83, 10.099], [8.756, 3.938, 7.7], [3.432, 5.638, 8.148], [9.342, 2.672, 8.532], [1.639, 0.685, 10.265], [2.303, 5.567, 12.086], [4.35, 4.39, 10.193], [4.356, 8.752, 10.578], [6.282, 5.939, 8.934], [8.684, 2.982, 12.548], [1.363, 6.161, 9.636], [0.407, 1.832, 6.4], [3.043, 1.366, 8.118], [9.001, 9.326, 8.248], [4.945, 4.82, 6.018], [0.233, 7.231, 5.349], [1.914, 7.473, 14.026], [9.237, 6.753, 5.788], [3.478, 7.65, 9.794], [8.638, 3.799, 6.073], [2.546, 6.866, 8.773], [3.883, 5.871, 6.593], [1.753, 7.31, 5.875], [0.367, 7.481, 13.435], [7.089, 2.944, 12.845], [6.202, 3.469, 11.562], [9.83, 2.774, 5.572], [2.514, 5.866, 5.698], [5.71, 3.415, 8.046], [0.707, 2.394, 11.98], [0.88, 0.794, 11.71], [7.04, 8.724, 5.872], [7.154, 6.614, 12.079], [9.865, 0.225, 11.875], [8.46, 1.379, 8.054], [5.395, 4.712, 9.017], [8.458, 0.106, 14.311], [4.424, 7.41, 6.618], [0.987, 5.926, 11.179], [5.634, 8.903, 5.068], [7.338, 7.943, 11.119], [9.907, 3.258, 11.534], [9.16, 6.843, 7.411], [8.917, 5.226, 5.36], [3.15, 0.939, 9.687], [8.247, 7.557, 9.854], [3.354, 1.25, 6.549], [6.888, 8.104, 7.394], [0.426, 7.3, 11.822], [7.098, 3.296, 5.776], [4.581, 2.198, 6.038], [8.854, 0.055, 7.204], [3.925, 8.784, 12.154], [3.79, 0.397, 14.392], [1.863, 7.658, 7.495], [10.369, 4.792, 11.401], [5.926, 8.468, 10.564], [4.575, 3.274, 11.354], [8.114, 7.74, 5.125], [9.168, 1.543, 23.918], [8.901, 3.19, 19.863], [8.225, 6.866, 17.881], [6.358, 1.541, 23.968], [9.168, 5.046, 23.915], [8.01, 4.925, 20.247], [1.428, 3.292, 22.156], [3.924, 8.542, 23.919], [4.119, 3.602, 15.354], [6.066, 4.924, 16.698], [8.375, 0.493, 16.241], [10.463, 10.29, 23.544], [7.096, 4.162, 14.058], [2.347, 3.095, 19.239], [3.919, 1.548, 23.914], [10.476, 9.933, 19.178], [7.796, 1.543, 22.445], [1.938, 4.281, 17.368], [3.96, 6.791, 21.959], [4.806, 6.031, 13.683], [9.174, 8.544, 23.918], [3.218, 5.99, 15.712], [2.432, 5.115, 20.054], [3.916, 5.046, 23.919], [6.358, 5.041, 23.969], [3.953, 3.299, 21.959], [2.6, 0.641, 16.315], [5.213, 6.792, 23.545], [7.04, 5.428, 18.542], [2.547, 5.044, 22.443], [9.276, 6.808, 16.009], [5.816, 1.94, 17.91], [4.066, 7.226, 19.871], [6.679, 3.293, 22.155], [10.465, 6.792, 23.54], [9.483, 2.114, 16.433], [7.909, 1.51, 20.325], [1.442, 4.407, 14.494], [9.4, 4.817, 16.319], [9.205, 3.291, 21.961], [1.193, 5.855, 18.616], [0.579, 3.408, 16.075], [7.795, 5.043, 22.444], [6.464, 10.279, 19.908], [9.208, 10.291, 21.961], [1.109, 5.043, 23.966], [3.976, 8.398, 15.29], [1.89, 10.236, 19.432], [1.108, 1.541, 23.972], [6.365, 8.544, 23.97], [6.682, 10.292, 22.152], [5.208, 3.293, 23.542], [1.843, 1.503, 18.0], [4.471, 1.195, 16.696], [6.684, 6.794, 22.158], [5.216, 10.291, 23.543], [1.432, 10.293, 22.156], [3.958, 10.289, 21.962], [7.393, 6.984, 15.074], [9.208, 6.794, 21.958], [5.3, 8.682, 19.7], [2.551, 8.544, 22.445], [2.544, 1.543, 22.445], [2.351, 1.481, 20.376], [9.122, 9.05, 16.902], [1.434, 6.794, 22.15], [7.148, 0.247, 18.017], [10.459, 3.291, 23.545], [7.984, 8.767, 20.102], [7.8, 8.543, 22.446], [1.115, 8.541, 23.968], [2.511, 8.535, 20.305], [7.496, 3.4, 18.251], [5.201, 1.717, 14.856], [2.51, 7.901, 16.298], [6.863, 1.88, 16.041], [6.344, 1.679, 13.357], [2.994, 5.024, 13.744], [4.19, 3.412, 18.267], [1.518, 1.919, 15.322], [3.029, 9.393, 13.716], [5.128, 1.136, 19.544], [4.17, 4.704, 16.77], [0.712, 6.984, 16.769], [2.946, 6.858, 18.09], [9.283, 8.512, 18.803], [3.825, 3.574, 12.763], [2.592, 9.436, 17.676], [9.967, 6.392, 14.183], [0.252, 3.762, 19.193], [1.781, 10.419, 12.725], [6.619, 5.999, 13.752], [5.277, 5.836, 19.144], [7.868, 3.565, 16.107], [10.417, 7.152, 19.377], [10.116, 8.869, 13.717], [1.724, 9.51, 15.391]]}, "structure_after_r2SCAN": {"cell_angstrom": [10.5, 10.5, 29.0], "elements": "Si O Si O O O O O O Si O O Si O O O Si O O O Si O O O Si O O O O O Si O Si Si Si Si Si Si O O O O O Si Si O O O Si O O Si O Si Si O O Si O Si O O O O Si O O O O O Si O O Hf O O O O O O O O Hf Hf O Hf O O Hf O O O O O O O O O Hf Hf Hf Hf Hf Hf Hf O Hf O O O O O Hf Hf Hf Hf O O O Hf O O O Hf O O O Hf O O O O O Hf Hf O O O O Hf O Hf O O O Mg Nb O O Nb O O Nb O Nb O O Nb O O O O O Nb O Mg O O O", "tags": "0010100110000100011111110000010100001110001101101101011001100100011011102112212211121121212121122212121112211112112122112222112222121221121212211111111111111111111111111", "positions_angstrom": [[4.132, 8.754, 5.73], [2.688, 8.373, 5.028], [9.039, 9.807, 12.96], [7.721, 10.191, 6.091], [7.916, 8.984, 12.135], [3.812, 10.216, 6.338], [1.936, 1.716, 5.848], [3.886, 1.994, 10.672], [4.066, 10.134, 9.79], [5.612, 3.394, 6.442], [0.353, 2.418, 7.938], [10.269, 0.332, 6.444], [8.254, 7.881, 8.265], [9.305, 2.786, 10.098], [8.756, 3.938, 7.7], [3.432, 5.638, 8.148], [9.342, 2.672, 8.532], [1.622, 0.645, 10.227], [2.284, 5.55, 12.015], [4.378, 4.443, 10.192], [4.364, 8.759, 10.556], [6.309, 5.937, 8.882], [8.674, 2.953, 12.537], [1.351, 6.137, 9.592], [0.407, 1.832, 6.4], [3.043, 1.366, 8.118], [9.001, 9.326, 8.248], [4.945, 4.82, 6.018], [0.233, 7.231, 5.349], [1.906, 7.405, 13.93], [9.237, 6.753, 5.788], [3.457, 7.676, 9.781], [8.638, 3.799, 6.073], [2.546, 6.866, 8.773], [3.883, 5.871, 6.593], [1.753, 7.31, 5.875], [0.348, 7.436, 13.365], [7.073, 2.893, 12.806], [6.188, 3.434, 11.533], [9.83, 2.774, 5.572], [2.514, 5.866, 5.698], [5.71, 3.415, 8.046], [0.681, 2.328, 11.965], [0.854, 0.732, 11.667], [7.04, 8.724, 5.872], [7.124, 6.548, 12.02], [9.839, 0.154, 11.811], [8.46, 1.379, 8.054], [5.413, 4.723, 9.001], [8.46, 0.08, 14.256], [4.424, 7.41, 6.618], [0.96, 5.896, 11.129], [5.634, 8.903, 5.068], [7.323, 7.896, 11.094], [9.899, 3.215, 11.525], [9.16, 6.843, 7.411], [8.917, 5.226, 5.36], [3.135, 0.944, 9.683], [8.258, 7.538, 9.844], [3.354, 1.25, 6.549], [6.888, 8.104, 7.394], [0.374, 7.266, 11.753], [7.098, 3.296, 5.776], [4.581, 2.198, 6.038], [8.854, 0.055, 7.204], [3.943, 8.771, 12.129], [3.767, 0.379, 14.315], [1.863, 7.658, 7.495], [10.363, 4.745, 11.367], [5.926, 8.442, 10.521], [4.552, 3.304, 11.336], [8.114, 7.74, 5.125], [9.207, 1.519, 23.836], [8.91, 3.164, 19.786], [8.246, 6.811, 17.811], [6.398, 1.517, 23.886], [9.208, 5.021, 23.834], [8.01, 4.887, 20.169], [1.468, 3.268, 22.075], [3.963, 8.518, 23.837], [4.106, 3.58, 15.318], [6.068, 4.898, 16.619], [8.355, 0.466, 16.187], [10.502, 10.266, 23.463], [7.054, 4.107, 14.016], [2.363, 3.069, 19.183], [3.958, 1.524, 23.832], [10.511, 9.871, 19.086], [7.835, 1.518, 22.363], [1.958, 4.256, 17.295], [3.999, 6.767, 21.877], [4.797, 6.044, 13.663], [9.214, 8.52, 23.837], [3.202, 5.978, 15.66], [2.455, 5.09, 19.987], [3.955, 5.021, 23.838], [6.397, 5.017, 23.888], [3.993, 3.275, 21.877], [2.588, 0.612, 16.255], [5.252, 6.768, 23.463], [7.038, 5.388, 18.466], [2.587, 5.019, 22.361], [9.271, 6.787, 15.932], [5.812, 1.905, 17.846], [4.09, 7.197, 19.808], [6.718, 3.268, 22.074], [10.505, 6.768, 23.459], [9.478, 2.069, 16.379], [7.923, 1.493, 20.239], [1.437, 4.383, 14.442], [9.4, 4.787, 16.241], [9.244, 3.267, 21.88], [1.208, 5.818, 18.556], [0.578, 3.371, 16.038], [7.835, 5.018, 22.363], [6.478, 10.251, 19.848], [9.247, 10.267, 21.879], [1.148, 5.019, 23.884], [3.961, 8.379, 15.23], [1.913, 10.211, 19.372], [1.148, 1.517, 23.89], [6.404, 8.52, 23.889], [6.721, 10.267, 22.071], [5.247, 3.268, 23.461], [1.838, 1.485, 17.939], [4.458, 1.161, 16.632], [6.723, 6.77, 22.076], [5.255, 10.266, 23.461], [1.471, 10.269, 22.075], [3.998, 10.265, 21.88], [7.394, 6.957, 14.995], [9.248, 6.77, 21.877], [5.331, 8.642, 19.631], [2.59, 8.519, 22.363], [2.584, 1.519, 22.364], [2.371, 1.457, 20.302], [9.102, 9.007, 16.825], [1.474, 6.77, 22.069], [7.152, 0.219, 17.955], [10.498, 3.267, 23.463], [8.008, 8.735, 20.029], [7.84, 8.518, 22.364], [1.154, 8.517, 23.886], [2.539, 8.51, 20.222], [7.493, 3.365, 18.177], [5.177, 1.696, 14.792], [2.508, 7.874, 16.264], [6.848, 1.85, 15.97], [6.339, 1.612, 13.295], [2.955, 5.076, 13.707], [4.201, 3.38, 18.2], [1.505, 1.889, 15.263], [3.019, 9.357, 13.677], [5.132, 1.09, 19.471], [4.167, 4.684, 16.72], [0.717, 6.971, 16.696], [2.959, 6.833, 18.029], [9.293, 8.465, 18.726], [3.83, 3.62, 12.749], [2.62, 9.42, 17.616], [9.956, 6.342, 14.111], [0.26, 3.749, 19.09], [1.746, 10.353, 12.678], [6.604, 5.95, 13.704], [5.283, 5.802, 19.063], [7.863, 3.531, 16.052], [10.428, 7.11, 19.299], [10.112, 8.825, 13.681], [1.706, 9.46, 15.335]]}, "run_times": ["melt and quench of 2 cells with the learned potential PET-MAD, 64 runs (169 atoms): 3,470 to 7,090 s each on 4 vCPUs (AMD EPYC, Intel Xeon).", "r²SCAN relaxation, 128 runs (169 atoms): 114 to 1,054 s each on 16 vCPUs (AMD EPYC, Intel Xeon).", "HSE06 single point, 4 runs (169 atoms): 475 to 845 s each on 16 vCPUs (AMD EPYC, Intel Xeon)."]}